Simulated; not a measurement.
{"formula": "LaAgIn2", "space_group": "I4/mmm", "property": "Bader charges", "method": {"name": "r²SCAN, with Bader's analysis of the density", "program": "our DFT code", "known_error": "In our tests on over 100 crystals, our DFT code's and VASP's mean charges of an element differed by 0.01 e in the median, and by about 0.3 e at most, in perchlorates, where our DFT code's match a calculation with all the electrons."}, "notes": ["Sites are numbered by element in the order of the structure's list, and are given only where an element's atoms differ by 0.05 e or more.", "A Bader charge is not an oxidation state: in a salt it's usually smaller, and in an alloy it also counts how the atoms share the space.", "Our own script averages the atoms' charges, and gives any maximum of the density on a bond between two like atoms of a non-metal or metalloid to those atoms.", "Electrons between the atoms, as in an electride, count as an atom's unless the density has a maximum there."], "structure": {"cell": {"a": 4.873, "c": 17.19}, "sites": [["La", "4e", 0, 0, 0.1333], ["Ag", "4d", 0, 0.5, 0.25], ["In", "4c", 0, 0.5, 0], ["In", "4e", 0, 0, 0.3545]], "relaxed_in": "r²SCAN", "starting_structure": "a guess, made by putting other elements into a known structure and scaling its cell"}, "values": {"mean_charges_e": {"La": 1.33, "Ag": -0.65, "In": -0.34}, "charges_of_unlike_sites_e": {"In1": -0.42, "In2": -0.27}, "mean_basin_volumes_Å3": {"La": 23.0, "Ag": 23.1, "In": 28.0}}, "ground_state": {"method": "r²SCAN", "program": "our DFT code", "energy_above_hull_meV_per_atom": 38, "magnetic_order": "none"}, "notes_on_the_results": {"notes": ["The remaining notes are on the crystal's structure and ground state.", "Another structure of this formula, one from Alexandria in space group Cmcm, lies 33 meV per atom below the crystal."]}, "run_times": {"this_property": ["Our DFT code, r²SCAN single point with Bader charges (8 atoms, 392 k-points): 28 s on 4 vCPUs (Intel Xeon)."]}}